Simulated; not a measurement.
{"formula": "Ba2Ge2Bi", "space_group": "P4/mbm", "property": "relaxed structure and formation energy", "method": {"name": "r²SCAN+rVV10", "program": "dft"}, "notes": ["A learned potential took the relaxation's first steps, and DFT finished it. No distortion of lower symmetry was looked for, except any that an order of spins or orbitals brings, so the crystal may be unstable against one.", "The values with spin–orbit coupling rest on a further run, with no atom moved. All the others leave it out.", "The hull is built from a list of measured and predicted phases of these elements, in the same method. Most of those were relaxed by a learned potential and then loosely by DFT, which in a few left the potential's cell as it was.", "Without spin–orbit coupling, which lowers free atoms of Tl, Pb, Bi and Po, the cohesive energy is too high.", "The states at the Fermi level are averaged over about 0.1 eV.", "The formation energy is relative to bcc Ba, diamond Ge and rhombohedral Bi.", "Our list of phases has no other structure of this formula, so none was compared."], "values": {"formation_energy_eV_per_atom": -0.715, "energy_above_hull_meV_per_atom": 114, "cohesive_energy_eV_per_atom": 3.74, "band_gap_eV": 0.0, "states_at_fermi_level_per_eV_per_atom": 0.33, "unenhanced_sommerfeld_coefficient_mJ_per_K2_per_mol_of_atoms": 0.79, "density_g_per_cm3": 6.55, "volume_Å3_per_atom": 31.87, "magnetic_order": "none", "formation_energy_with_spin_orbit_eV_per_atom": -0.716, "band_gap_with_spin_orbit_eV": 0.0, "states_at_fermi_level_with_spin_orbit_per_eV_per_atom": 0.34, "dimensions_of_bonding": 3, "is_polar": false, "nearest_neighbours_Å": {"Ge–Ge": 2.5, "Ge–Bi": 3.25, "Ba–Ge": 3.42}, "neighbours": {"Ba": "6 Ge (2 at 3.42 and 4 at 3.46 Å), 4 Bi at 3.84 Å and 5 Ba (1 at 4.14 and 4 at 4.16 Å)", "Ge": "1 Ge at 2.50 Å, 2 Bi at 3.25 Å and 6 Ba (2 at 3.42 and 4 at 3.46 Å)", "Bi": "4 Ge at 3.25 Å and 8 Ba at 3.84 Å"}, "lowest_mixture_of_other_formulas": [{"formula": "BaGe2", "space_group": "Pnma", "share_of_atoms": 0.6, "formation_energy_eV_per_atom": -0.644, "structure_is_from": "the Materials Project"}, {"formula": "Ba11Bi10", "space_group": "Immm", "share_of_atoms": 0.323, "formation_energy_eV_per_atom": -1.142, "structure_is_by_analogy": true}, {"formula": "Ba2Bi3", "space_group": "Immm", "share_of_atoms": 0.077, "formation_energy_eV_per_atom": -0.952, "structure_is_from": "the Materials Project"}], "energy_above_that_mixture_meV_per_atom": 114}, "structure": {"cell": {"a": 8.032, "c": 4.94}, "sites": [["Ba", "4g", 0.1822, 0.6822, 0], ["Ge", "4h", 0.39, 0.89, 0.5], ["Bi", "2b", 0, 0, 0.5]], "relaxed_in": "r²SCAN+rVV10", "before_relaxation": {"source": "a calculated one from the Alexandria database", "space_group": "P4/mbm", "cell": {"a": 8.145, "c": 4.987}, "sites": [["Ba", "4g", 0.1814, 0.6814, 0], ["Ge", "4h", 0.3891, 0.8891, 0.5], ["Bi", "2b", 0, 0, 0.5]]}}, "notes_on_the_results": {"notes": ["No moments survive from a start with parallel spins."], "on_the_method": {"known_error": "On compounds with a large volume per atom in our tests, it missed measured formation enthalpies by 0.06 eV per atom and volumes by 1.7% on average. Its competing phases and elements may have used any of our builds. Put on one zero, their energies agreed within 0.13 meV per atom in nine of ten, but about one magnetic run in fifty ended in another state."}}, "run_times": {"relaxation_and_ground_state": ["The learned potential PET-MAD, first guess at the structure, which DFT may not use (10 atoms): 10 s on 4 vCPUs (AMD EPYC).", "r²SCAN+rVV10 single point, 4 runs (10 atoms): from 14 s (90 k-points, light settings) to 28 s (252 k-points) on 4 vCPUs (Intel Xeon), summing to 85 s.", "r²SCAN+rVV10 relaxation (10 atoms, 128 k-points, 5 steps): 15 s on 16 vCPUs (Intel Xeon).", "r²SCAN+rVV10 single point with band energies (10 atoms, 144 k-points, bands at 93 k-points): 18 s on 16 vCPUs (Intel Xeon).", "r²SCAN+rVV10 single point with density of states (10 atoms, 54 k-points, 432-point k-mesh for the density of states): 7 s on 16 vCPUs (Intel Xeon).", "r²SCAN+rVV10+SOC single point with density of states (10 atoms, 54 k-points, 432-point k-mesh for the density of states): 19 s on 16 vCPUs (Intel Xeon).", "Together these used 22 vCPU-minutes."]}}